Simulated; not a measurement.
{"formula": "Na2Pb3UTe6", "space_group": "C2/m", "property": "effective masses", "method": {"name": "r²SCAN+rVV10 without spin–orbit coupling or phonons, as the bare bands' conductivity masses, averaged over each edge's carriers at 300 K", "program": "The DFT code and BoltzTraP2 26.3.1"}, "notes": ["A carrier's mass is the harmonic mean over directions.", "The distance to the next band is the least at one k-point, among the states within 0.1 eV of the edge.", "The moments are held in their order, which a real crystal may have lost at 300 K. Another order, even of nearly the same energy, can halve or double a heavy mass.", "In reality an actinide's 5f bands are much changed by spin–orbit coupling and by correlation, which are left out, so the figures for any edge that is made of them are only a rough guide.", "The remaining notes are on the crystal's structure and ground state.", "A partly filled 5f shell has several states in r²SCAN, and a calculation can end in one that is up to 0.1 eV per atom above the lowest, with another gap and another ranking of the magnetic orders.", "The ground state's moments on uranium are the spins alone, without the orbital moments that spin–orbit coupling brings. The real moments on uranium, and their order, may be quite different, or they may vanish.", "With moments on an open 5f shell, the gap in r²SCAN+rVV10 was typically one to two thirds of HSE06's in our tests, both without spin–orbit coupling, which may narrow them.", "r²SCAN+rVV10 can choose the wrong magnetic order, or give one to a crystal that really has none."], "caution": "Some of these results are doubtful; see the notes after them.", "structure": {"cell": {"a": 7.847, "b": 13.521, "c": 7.936, "beta": 109.09}, "sites": [["Na", "4g", 0, 0.1672, 0], ["Pb", "2c", 0, 0, 0.5], ["Pb", "4h", 0, 0.3364, 0.5], ["U", "2b", 0, 0.5, 0], ["Te", "4i", 0.261, 0, 0.2479], ["Te", "8j", 0.2388, 0.3409, 0.2373]], "relaxed_in": "r²SCAN+rVV10", "starting_structure": "a calculated one from the Alexandria database"}, "values": {"electron_mass_mₑ": 9.0, "electron_masses_by_direction_mₑ": {"at 5° from [101]": 6.2, "along b": 8.8, "at 5° from [10−1]": 17}, "electron_density_of_states_mass_mₑ": 10, "effective_density_of_conduction_states_at_300_K_per_cm3": 8e+20, "distance_to_the_next_conduction_band_of_its_spin_eV": 0.03, "hole_mass_mₑ": 0.56, "hole_masses_by_direction_mₑ": {"at 20° from a": 0.39, "at 20° from the normal to the ab plane": 0.67, "along b": 0.77}, "hole_density_of_states_mass_mₑ": 0.52, "effective_density_of_valence_states_at_300_K_per_cm3": 9.4e+18, "distance_to_the_next_valence_band_of_its_spin_eV": 0.27}, "ground_state": {"method": "r²SCAN+rVV10", "program": "dft", "energy_above_hull_meV_per_atom": 13, "magnetic_order": "antiferromagnetic"}, "notes_on_the_results": {"notes": ["The gap of these bands, 0.58 eV, is well under HSE06's, 1.35, so their edges may be other states than the real ones, or have other shapes.", "The magnetic cell is twice as large as the crystal's primitive cell. That folds the bands, so the next band can be the same one, brought from another wavevector.", "The remaining notes are on the crystal's structure and ground state.", "The spins lie 7.8 Å or more apart and hardly couple, so they would be paramagnetic at all but the lowest temperatures.", "The ground state's band edges weren't searched for again with spin–orbit coupling, so its gap with that may be too wide."], "on_the_method": {"known_error": "We have no test on magnets or on bands as narrow as its electrons', whose masses depend strongly on the functional, and whose real carriers often hop as small polarons."}}, "run_times": {"this_property": ["r²SCAN+rVV10 single point with band energies, 7 runs (24 atoms, 72 k-points, spin-polarised): from 80 s (bands at 1 k-point) to 6.4 min (bands at 320 k-points) on 16 vCPUs (Intel Xeon), summing to 27 min.", "BoltzTraP2, band interpolation and Boltzmann transport (24 atoms, 12 bands, 327 irreducible k-points): 8 s on 4 vCPUs (AMD EPYC).", "Together these used 7.1 vCPU-hours."]}}